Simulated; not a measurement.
{"fragment": "CHCCHC", "formula": "C4H2", "face": "θ-CuAl₂(101)", "about": "Part of a network of reactions for the thermal atomic layer deposition of CuAl2 on itself. The slab was cut from the crystal at rev-vdW-DF2's lattice (a = 6.044, c = 4.870 Å), and is 6.3 Å thick, with its lowest 42% of atoms held and Al and Cu outermost. In rev-vdW-DF2 its surface energy is 20% above that of the lowest face that was tried, (001), at chemical potentials midway between those of the film's equilibria with its two neighbouring solids. In rev-vdW-DF2's tests of this slab with Cl, CO and an adatom, a finer k-mesh than the energies' moved an energy of adsorption by up to 0.03 eV (2.5%), a wider cell (where the site was the same) by 0.01 eV (1.1%), and more held layers by 0.11 eV (10.4%), where the percentages are of those energies' mean size. By rev-vdW-DF2's static energies this ending would take up more Al even at the film's Al-poor limit, so a lone fragment here binds to a face that would probably be partly covered. The film is taken to be this form of the crystal, though it may grow in another, or be amorphous.", "method": "Plane-wave PAW DFT. rev-vdW-DF2 made the structures and vibrations, from starts that learned potentials proposed, and r²SCAN+rVV10, optB88-vdW and RPBE are single points on those structures. optB88-vdW is close kin to rev-vdW-DF2, so their agreement shows little, and RPBE has no dispersion, so it binds large fragments too weakly. A star marks what is adsorbed. Each fragment is alone in its cell on a clean face, where a film that grows is crowded and rough. Energies are electronic, with no zero-point energy unless they say so. The slab is Al48Cu24, with its lowest 30 atoms held, in a cell of 1.41 nm² by 22.5 Å, with a dipole correction. Its k-mesh is 2×2 shifted for structures and 3×3 shifted for energies, which are extrapolated from a Gaussian smearing of 0.2 eV. Each energy had a search for lower electronic states. rev-vdW-DF2's also tested for a magnet, and the other methods have spin only where it found one. Free molecules and solids were relaxed in rev-vdW-DF2 too, in cells and meshes of their own, and each method has one cutoff for them and the slab. Atoms count as bonded within 1.22 times the sum of their covalent radii plus 0.1 Å, and hollows of different stacking aren't told apart. Wavenumbers are with the slab held still, so by the reduced mass the stretch of a bond to one of its atoms is too low, by up to about half where that atom is much the lighter.", "search": "The learned potential PET-MAD relaxed 112 starts, which were made by docking it at random sites. It then tried 64 changes to the lowest. Another learned potential relaxed 144 more starts. DFT relaxed 5 of the proposed structures.", "known_errors": ["Against 9 binding energies of H, O and small molecules on Ru, Rh and Ir, derived from measurements, the mean absolute error was 0.33 eV (29% of the mean size) in rev-vdW-DF2, 0.49 (43%) in r²SCAN+rVV10, 0.33 (29%) in optB88-vdW and 0.29 (25%) in RPBE. In rev-vdW-DF2, all of them were too strong. RPBE's error is mostly that of NH₃ and two alkanes, which it binds too weakly or not at all. In rev-vdW-DF2, 7 differences between them of over 0.2 eV (0.61 on average) were 25% off, and 100% had the right sign. So rev-vdW-DF2 missed our pass mark (0.2 eV and 25%, with differences under 50% off and 85% right in sign). Trends between faces are barely tested. No measured case had a halogen, a precursor or a large ligand, or was on Mo or a compound.", "A random 75 early fragments were searched again, about three times as hard and from another seed. In rev-vdW-DF2 that found a state over 0.1 eV lower (3% of a mean formation energy) in 6 of them, by at most 0.8 eV. The larger ones among them had had about 50 to 65 starts on PET-MAD, where later ones have 112."], "first_starts_that_became_something_else_on_PET-MAD": {"cyclo[C(CH)CCH]*": 5, "CHCCCH*": 1}, "formation_energy_eV": {"reaction": "4 CH4(g) → CHCCHC* + 7 H2(g)", "rev-vdW-DF2": 6.42, "r²SCAN+rVV10": 7.04, "optB88-vdW": 6.34, "RPBE": 7.8, "range": "1.46 eV, 21% of their mean size (0.70 eV without RPBE)", "signs": "agree"}, "in_rev-vdW-DF2": {"bonded": "C to 4 Al; C to 1 Al; C to 1 Al and 1 Cu (×2)", "bonds_to_the_slab_Å": {"C1–Al(s)": [2.02, 2.07, 2.08, 2.36], "C2–Al(s)": [2.12], "C4–Al(s)": [2.02], "C4–Cu(s)": [2.14], "C5–Al(s)": [2.04], "C5–Cu(s)": [2.08]}, "own_bonds_Å": {"C1–C2": 1.49, "C2–H3": 1.1, "C2–C4": 1.48, "C4–C5": 1.4, "C5–H6": 1.1}, "bader_charge_e": -3.7, "bader_charges_e": {"C1": -1.87, "C2": -0.43, "H3": 0.03, "C4": -0.7, "C5": -0.77, "H6": 0.04}, "work_function_eV": {"clean": 4.6, "with_it": 4.38}, "d_band_centre_of_the_bonded_atoms_when_clean_eV": -3.3, "largest_move_of_a_slab_atom_Å": 0.56, "poses_and_their_eV_above_it_on_the_structures_mesh": [["C to 4 Al; C to 1 Al; C to 1 Al and 1 Cu (×2)", 0.0], ["C to 4 Al; C to 1 Al; C to 1 Al and 1 Cu (×2)", 0.07], ["C to 3 Al; C to 1 Al and 1 Cu (×2)", 0.1], ["C to 3 Al and 1 Cu; C to 1 Al; C to 1 Al and 1 Cu (×2)", 0.13], ["C to 3 Al; C to 1 Cu; C to 1 Al and 1 Cu (×2)", 0.19]], "structure_Å": "C1 0.00 0.00 0.05; C2 0.31 -1.06 1.04; H3 0.09 -0.86 2.11; C4 1.60 -1.72 0.70; C5 2.87 -1.65 1.28; H6 3.05 -1.17 2.25; Al(s) 0.58 -0.47 -1.88; Al(s) -1.61 1.17 -0.28; Al(s) 1.23 1.68 -0.09; Al(s) -1.36 -1.93 0.07; Al(s) 1.54 -3.08 -0.80; Cu(s) 2.89 -0.39 -0.37; Al(s) 4.26 -2.59 0.13"}, "run_times": ["a search for a fragment's poses with the learned potential PET-MAD (78 atoms): 412 s on 16 vCPUs (AMD EPYC).", "relaxations with a learned potential, and not DFT (78 atoms): 34 s on one shared H100.", "rev-vdW-DF2 relaxation of a slab, 6 runs (72 to 78 atoms): 49 to 303 s each on 16 vCPUs (AMD EPYC, Intel Xeon).", "rev-vdW-DF2 single point on a slab, with a search for lower electronic states, 4 runs (72 to 78 atoms): 18 to 1,070 s each on 16 vCPUs (AMD EPYC, Intel Xeon).", "r²SCAN+rVV10 single point on a slab, with a search for lower electronic states, 2 runs (72 to 78 atoms): 152 to 366 s each on 16 vCPUs (Intel Xeon).", "optB88-vdW single point on a slab, with a search for lower electronic states, 2 runs (72 to 78 atoms): 28 to 216 s each on 16 vCPUs (AMD EPYC, Intel Xeon).", "RPBE single point on a slab, with a search for lower electronic states, 2 runs (72 to 78 atoms): 21 to 108 s each on 16 vCPUs (AMD EPYC, Intel Xeon).", "rev-vdW-DF2 force constants of an adsorbate by finite differences in the DFT code (78 atoms): 600 s on 16 vCPUs (Intel Xeon)."]}